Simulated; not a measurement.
{"formula": "Sr3InAs3", "space_group": "Pnma", "property": "Bader charges", "method": {"name": "r²SCAN+rVV10, with Bader's analysis of the density", "program": "our DFT code", "known_error": "In our tests on over 100 crystals, our DFT code's and VASP's mean charges of an element differed by 0.01 e in the median, and by about 0.3 e at most, in perchlorates, where our DFT code's match a calculation with all the electrons."}, "notes": ["Sites are numbered by element in the order of the structure's list, and are given only where an element's atoms differ by 0.05 e or more.", "A Bader charge is not an oxidation state: in a salt it's usually smaller, and in an alloy it also counts how the atoms share the space.", "Our own script averages the atoms' charges, and gives any maximum of the density on a bond between two like atoms of a non-metal or metalloid to those atoms."], "caution": "The crystal's structure or ground state is in some doubt; see the notes after the results.", "values": {"mean_charges_e": {"Sr": 1.42, "In": 0.57, "As": -1.61}, "charges_of_unlike_sites_e": {"As1": -1.48, "As2": -1.67, "As3": -1.67}, "mean_basin_volumes_Å3": {"Sr": 20.5, "In": 22.8, "As": 40.1}}, "structure": {"cell": {"a": 13.039, "b": 4.442, "c": 14.126}, "sites": [["Sr", "4c", 0.0689, 0.25, 0.1069], ["Sr", "4c", 0.2733, 0.25, 0.2901], ["Sr", "4c", 0.3536, 0.25, 0.0014], ["In", "4c", 0.0562, 0.25, 0.7014], ["As", "4c", 0.0462, 0.25, 0.3562], ["As", "4c", 0.1008, 0.25, 0.8873], ["As", "4c", 0.2468, 0.25, 0.6253]], "relaxed_in": "r²SCAN+rVV10", "starting_structure": "a calculated one from the Alexandria database"}, "ground_state": {"method": "r²SCAN+rVV10", "program": "our DFT code", "energy_above_hull_meV_per_atom": 0, "magnetic_order": "none"}, "notes_on_the_results": {"notes": ["The remaining notes are on the crystal's structure and ground state.", "Learned potentials relaxed some other structures of this formula and put them higher, and DFT didn't calculate them, so one may still be lower.", "At its size, the gap in r²SCAN+rVV10 is typically 20 to 40% too narrow, by our tests, and can be under half the real one."]}, "run_times": {"this_property": ["Our DFT code, r²SCAN+rVV10 single point with Bader charges (28 atoms, 48 k-points): 34 s on 16 vCPUs (AMD EPYC)."]}}